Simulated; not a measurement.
{"conductor": "Mo (bcc)", "boundary": "Σ11 (113)[1-10] symmetric tilt boundary", "disorientation_deg": 50.5, "guest": "B", "series": ["The resistance that guests add to the Σ11 (113)[1-10] symmetric tilt boundary of Mo (bcc)", "The resistance that B adds to conductors' grain boundaries"], "method": "Landauer transmission at zero bias between two semi-infinite perfect crystals, from plane-wave PAW DFT in our DFT code, in r²SCAN, PBEsol and LAK (the meta-GGA of Lebeda, Aschebrock and Kümmel), all on one structure. The junction's potential comes from a slab of 105 atoms, with about 15 Å or more of each crystal, k-points that span 38 Å or more, a Gaussian smearing of 0.1 eV and no search for lower electronic states. Each crystal's potential comes from a bulk run of its own. The plane waves fade out smoothly around 450 eV in r²SCAN, 300 eV in PBEsol and 570 eV in LAK. The conductance per area, G, is averaged over the electrons' energies at 300 K, with the atoms at rest, and is summed over 965 inequivalent k-points in r²SCAN, which the program refined. With G₁ and G₂ the perfect crystals' ballistic conductances, the specific resistance is 1/G − (1/G₁ + 1/G₂)/2, a formula that takes the arriving electrons' directions to be randomised. 1 fΩ m² is 10⁻¹⁵ Ω m². Those sizes and methods are of the cell with 3.04 guests per nm². The clean boundary has the same cutoffs, in its own repeat.", "structure_found_by": "The clean boundary is flat, ordered and at 0 K. 5,109 trials on interatomic potentials, ranked by the learned potential PET-MAD, proposed its forms. r²SCAN relaxed the best in a periodic bicrystal, whose boundaries are about 14 Å apart, and this is the lowest that ended soundly, or the simplest that ties with it. It was then set between two perfect crystals at r²SCAN's lattice, which were held at the offset of that bicrystal's grains, and r²SCAN relaxed the 19 Å between them again, in a slab with about 7 Å or more of each. At 1.01 guests per nm², a learned potential proposed the guest's sites, r²SCAN relaxed 4 of them, and the lowest sound one was taken. Each denser cell starts from that site in a smaller repeat, with no new search, so it needn't be the lowest form at its coverage, and whether it would form wasn't calculated. Every cell was relaxed as a bicrystal with guests at one of its two boundaries, whose grains could part and slide, and then between perfect crystals as the clean one was. The guests are an ordered array, and not a random one. The dilute guest had no moment over 0.1 μB, so no cell has spin.", "tests": "On 15 ordered grain boundaries in 11 conductors, 25 Å of each crystal in the slab changed the resistance by at most 0.5%. Relaxing a region about 10 Å thicker around each of those boundaries changed its resistance by at most 2%. As a second code, SIESTA with TBtrans repeated 200 of our smaller ordered boundaries in PBEsol, on the same structures and by the same formula. Of those, 95 had a guest, and 183 were drawn at random. It gave no result on 2 more. Our DFT code's whole resistance differed from SIESTA's by a median 1.3%, and by at most 20%. In seven null tests, in which the guest was the host's own atom in a shaken supercell, the resistance came within 1.5% of the clean boundary's, and our margin for a real change is twice that. Without the refined run, what the guests add in the main method moved by a median 0.2% of the clean boundary's resistance, and by at most 3%, in 51 cells of 19 cases. A null test at copper's coherent twin was then 3.6% off, so without that run the margin is 7% at a boundary that reflects under a tenth.", "lab_check": "We found no usable measurement of what a known amount of an impurity adds to a boundary's resistance. On elemental metals' clean boundaries this method missed its lab check, as in earlier studies, since real polycrystals resisted up to several times as much.", "the_dilute_site": {"about": "In r²SCAN, PBEsol and RPBE, on r²SCAN's structures, scaled to each method's lattice, at a fixed length and at 0 K. A negative energy favours the boundary over the guest's lowest site in the bulk. In 20 tests, twice the area moved such an energy by about 0.04 eV on average (3 to 6% of the mean size), and by 0.2 eV at most. The lab check above isn't of these energies.", "sort": "an added atom", "distance_from_the_boundary's_plane_A": 0.18, "segregation_energy_eV": {"r²SCAN": -3.75, "PBEsol": -3.74, "RPBE": -3.46}}, "by_coverage": [{"guests_per_nm2": 1.01, "guests'_spacing_along_their_rows_and_between_those_A": [10.0, 9.9], "doubts": ["Some of these results are doubtful; see the notes after them."], "results": {"r²SCAN": {"specific_resistance_fOhm_m2": 0.839, "conductance_per_fOhm_m2": 0.603, "perfect_crystal's_ballistic_conductance_per_fOhm_m2": 1.22, "percent_of_channels_reflected": 50.6, "program's_estimate_of_the_k_sum's_error_in_the_conductance_percent": 0.9}, "PBEsol": {"specific_resistance_fOhm_m2": 0.796, "conductance_per_fOhm_m2": 0.6291, "perfect_crystal's_ballistic_conductance_per_fOhm_m2": 1.26, "percent_of_channels_reflected": 50.1, "program's_estimate_of_the_k_sum's_error_in_the_conductance_percent": 0.8}, "LAK": {"specific_resistance_fOhm_m2": 0.89, "conductance_per_fOhm_m2": 0.5746, "perfect_crystal's_ballistic_conductance_per_fOhm_m2": 1.18, "percent_of_channels_reflected": 51.1, "program's_estimate_of_the_k_sum's_error_in_the_conductance_percent": 0.9}}, "clean_boundary's_specific_resistance_fOhm_m2": {"r²SCAN": 0.858, "PBEsol": 0.817, "LAK": 0.91}, "added_resistance_fOhm_m2": {"r²SCAN": -0.019, "PBEsol": -0.02, "LAK": -0.02}, "added_as_percent_of_the_clean": {"r²SCAN": -2, "PBEsol": -2, "LAK": -2}, "agreement": "The change is within our margin of 3% in every method.", "in_r²SCAN": {"guest's_neighbours_within_1.25_times_its_shortest_bonds_A": {"Mo": [2.2, 2.2, 2.25, 2.27, 2.28, 2.33, 2.33]}, "widening_over_the_clean_boundary_A": 0.03, "grains'_slide_from_the_start_A": 0.07, "largest_change_in_a_distance_under_3.5_A_from_the_start_A": 0.09, "guest's_Bader_charge_e": -1.15}, "notes_on_the_results": {"doubts": ["In r²SCAN and PBEsol and LAK this cell or the clean one lacks the second, refined self-consistent run, so their difference is less sure.", "In the transmission's longer slab r²SCAN leaves a force of 0.15 eV/Å on a relaxed atom.", "An atom moved by 0.2 Å in the last relaxation, so this form differs from the bicrystal's."]}}, {"guests_per_nm2": 3.04, "guests'_spacing_along_their_rows_and_between_those_A": [4.5, 7.4], "doubts": ["Some of these results are doubtful; see the notes after them."], "results": {"r²SCAN": {"specific_resistance_fOhm_m2": 0.932, "conductance_per_fOhm_m2": 0.5708, "perfect_crystal's_ballistic_conductance_per_fOhm_m2": 1.22, "percent_of_channels_reflected": 53.2, "program's_estimate_of_the_k_sum's_error_in_the_conductance_percent": 0.7}, "PBEsol": {"specific_resistance_fOhm_m2": 0.879, "conductance_per_fOhm_m2": 0.5975, "perfect_crystal's_ballistic_conductance_per_fOhm_m2": 1.26, "percent_of_channels_reflected": 52.5, "program's_estimate_of_the_k_sum's_error_in_the_conductance_percent": 0.7}, "LAK": {"specific_resistance_fOhm_m2": 1.0, "conductance_per_fOhm_m2": 0.5395, "perfect_crystal's_ballistic_conductance_per_fOhm_m2": 1.18, "percent_of_channels_reflected": 54.1, "program's_estimate_of_the_k_sum's_error_in_the_conductance_percent": 0.8}}, "clean_boundary's_specific_resistance_fOhm_m2": {"r²SCAN": 0.858, "PBEsol": 0.817, "LAK": 0.91}, "added_resistance_fOhm_m2": {"r²SCAN": 0.074, "PBEsol": 0.062, "LAK": 0.093}, "added_as_percent_of_the_clean": {"r²SCAN": 9, "PBEsol": 8, "LAK": 10}, "agreement": "All 3 methods with a value have it raise the resistance, by 8% to 10%.", "in_r²SCAN": {"guest's_neighbours_within_1.25_times_its_shortest_bonds_A": {"Mo": [2.23, 2.23, 2.24, 2.26, 2.27, 2.35, 2.35]}, "widening_over_the_clean_boundary_A": 0.08, "grains'_slide_from_the_start_A": 0.1, "largest_change_in_a_distance_under_3.5_A_from_the_start_A": 0.24, "guest's_Bader_charge_e": -1.17}, "notes_on_the_results": {"doubts": ["In r²SCAN and PBEsol and LAK this cell or the clean one lacks the second, refined self-consistent run, so their difference is less sure.", "In the transmission's longer slab r²SCAN leaves a force of 0.17 eV/Å on a relaxed atom."]}}], "the_boundary": {"about": "In r²SCAN, for the clean boundary in the periodic bicrystal. A bond joins atoms within 3.8 Å. An atom is disturbed if its neighbours lie, as a root mean square, over a tenth of the shortest bond from their places in either grain.", "lattice_constants_A": [3.151, 3.151, 3.151], "energy_J_m2": 2.032, "excess_volume_A3_per_A2": 0.28, "repeat's_area_A2": 32.9, "the_boundary's_plane_is": "no mirror or glide plane", "disturbed_atoms_per_nm2": 27.3, "net_bonds_missing_per_nm2": 12.1, "shortest_distances_A": {"bicrystal": {"Mo–Mo": 2.47}, "bulk": {"Mo–Mo": 2.73}}}, "structure_at_3.04_guests_per_nm2": {"guest's_place_among_the_atoms_between_counted_from_0": 22, "repeat_in_the_plane_A": [[4.4559, 0.0, 0.0], [-2.2279, 7.3892, 0.0]], "lower_crystal": {"fills_the_heights_below_A": 3.882, "vectors_A": [[-4.4559, 0.0, 0.0], [-2.2279, -7.3892, 0.0], [0.0, -2.687, 0.475]], "atoms_A": [["Mo", 1.116, 3.76, 6.969]]}, "atoms_between_A": [["Mo", 1.116, 5.101, 4.106], ["Mo", 1.116, 2.414, 4.592], ["Mo", -1.112, 7.11, 5.064], ["Mo", -1.112, 4.427, 5.547], ["Mo", 3.344, 1.738, 6.005], ["Mo", 1.116, 6.439, 6.496], ["Mo", 1.116, 3.752, 6.963], ["Mo", 1.116, 1.065, 7.449], ["Mo", -1.112, 5.757, 7.928], ["Mo", 3.343, 3.087, 8.39], ["Mo", 3.344, 0.401, 8.851], ["Mo", 1.116, 5.077, 9.37], ["Mo", 1.115, 2.44, 9.798], ["Mo", -1.112, 7.097, 10.265], ["Mo", -1.113, 4.43, 10.861], ["Mo", 3.343, 1.794, 11.196], ["Mo", 1.115, 6.392, 11.626], ["Mo", 1.115, 3.787, 12.313], ["Mo", 1.115, 1.047, 12.486], ["Mo", -1.113, 5.622, 13.786], ["Mo", 3.343, 0.35, 13.797], ["Mo", 3.343, 2.962, 13.796], ["B", 1.115, 5.498, 13.795], ["Mo", 1.115, 1.055, 15.104], ["Mo", 1.115, 3.788, 15.281], ["Mo", 1.115, 6.392, 15.963], ["Mo", 3.343, 1.794, 16.397], ["Mo", -1.113, 4.43, 16.737], ["Mo", -1.113, 7.096, 17.327], ["Mo", 1.115, 2.439, 17.791], ["Mo", 1.115, 5.075, 18.225], ["Mo", 3.343, 0.4, 18.738], ["Mo", 3.343, 3.087, 19.203], ["Mo", -1.113, 5.757, 19.664], ["Mo", 1.115, 1.062, 20.147], ["Mo", 1.115, 3.749, 20.62], ["Mo", 1.115, 6.435, 21.101], ["Mo", 3.343, 1.734, 21.586], ["Mo", -1.113, 4.424, 22.046], ["Mo", -1.113, 7.107, 22.529], ["Mo", 1.115, 2.412, 23.007]], "upper_crystal": {"fills_the_heights_above_A": 23.235, "vectors_A": [[4.4559, 0.0, 0.0], [2.2279, 7.3892, 0.0], [0.0, 2.687, 0.475]], "atoms_A": [["Mo", 1.115, 3.753, 20.623]]}}, "run_times": ["r²SCAN relaxation between two leads, in our DFT code (70 atoms): 14 s on one H200.", "r²SCAN relaxation of a bicrystal and its third vector, in our DFT code, 2 runs (168 to 169 atoms): 177 to 557 s each on 32 vCPUs (AMD EPYC, Intel Xeon).", "r²SCAN relaxation between two leads, in our DFT code, 2 runs (71 to 211 atoms): 170 to 900 s each on 32 vCPUs (Intel Xeon).", "r²SCAN transmission in our DFT code (313 atoms): 692 s on one H100.", "PBEsol transmission in our DFT code (313 atoms): 739 s on one H100.", "LAK transmission in our DFT code (313 atoms): 1,041 s on one H100.", "r²SCAN transmission in our DFT code, 2 runs (104 to 105 atoms): 1,622 to 2,281 s each on 32 vCPUs (Intel Xeon).", "PBEsol transmission in our DFT code, 2 runs (104 to 105 atoms): 1,150 to 2,326 s each on 32 vCPUs (AMD EPYC 9755).", "LAK transmission in our DFT code, 2 runs (104 to 105 atoms): 1,848 to 2,989 s each on 32 vCPUs (AMD EPYC, Intel Xeon).", "r²SCAN relaxation of a bicrystal and its third vector, in our DFT code, 2 runs (56 to 57 atoms): 43 to 174 s each on 16 vCPUs (AMD EPYC, Intel Xeon)."]}